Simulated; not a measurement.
{"formula": "BaYAgTe2Se", "space_group": "Cmcm", "property": "infrared spectrum", "method": {"name": "r²SCAN+rVV10, from the harmonic vibrations at Γ and the Born charges, with the response to a field in r²SCAN", "program": "dft", "known_error": "In our tests of r²SCAN on 200 measured infrared and Raman lines of 41 crystals, half of the frequencies were within 1.6% and nine in ten within 7%, soft ones worst, but no intensity was compared with a measurement."}, "notes": ["By symmetry, the optical modes are 5Ag + 4B1g + B2g + 5B3g, seen in Raman spectra alone; 6B1u + 6B2u + 4B3u, seen in infrared spectra alone; and 2Au, seen in neither.", "Only a few kinds of bond are examined in naming a mode's motion, so it may also stretch others.", "The lines are at their harmonic, transverse frequencies. Stability away from Γ wasn't calculated. Intensities are areas, averaged over directions and for a mole of the formula as it's written. A relative one has the largest as 100, and is null where symmetry forbids the line. Brackets give the direction of the field that is absorbed. Only the main shares of the kinetic energy are given.", "The values leave out spin–orbit coupling.", "The remaining notes are on the crystal's structure and ground state.", "r²SCAN+rVV10 puts Cu's and Ag's filled d levels too high, so such a compound's gap is typically 0.6 to 1.1 eV too narrow, and can close.", "With spin–orbit coupling a gap in r²SCAN+rVV10 is usually too narrow, so it needn't be nearer the real one than the gap without."], "caution": "Some of these results are doubtful; see the notes after them.", "structure": {"cell": {"a": 4.451, "b": 14.774, "c": 10.949}, "sites": [["Ag", "4c", 0, 0.4733, 0.25], ["Ba", "4c", 0, 0.7381, 0.25], ["Y", "4a", 0, 0, 0], ["Te", "8f", 0, 0.3583, 0.0508], ["Se", "4c", 0, 0.0732, 0.25]], "relaxed_in": "r²SCAN+rVV10", "starting_structure": "a calculated one from the Open Quantum Materials Database"}, "values": {"infrared_active_lines": 16, "strongest_line_cm-1": 125, "its_intensity_km_per_mol": 363, "total_intensity_km_per_mol": 1207, "highest_polar_longitudinal_frequency_cm-1": 192, "lines": [{"frequency_cm-1": 46, "symmetry": "B1g", "relative_intensity": null, "raman_active": true, "kinetic_energy": "Ag 63%, Se 19%, Ba 17%"}, {"frequency_cm-1": 50, "symmetry": "B1u (∥ c)", "relative_intensity": 0, "raman_active": false, "kinetic_energy": "Te 60%, Y 19%"}, {"frequency_cm-1": 50, "symmetry": "Au", "relative_intensity": null, "raman_active": false, "kinetic_energy": "Te 75%, Y 25%"}, {"frequency_cm-1": 53, "symmetry": "B3u (∥ a)", "relative_intensity": 0, "raman_active": false, "kinetic_energy": "Ag 60%, Te 25%"}, {"frequency_cm-1": 57, "symmetry": "Ag", "relative_intensity": null, "raman_active": true, "kinetic_energy": "Ag 49%, Ba 20%, Te 16%"}, {"frequency_cm-1": 60, "symmetry": "B3g", "relative_intensity": null, "raman_active": true, "kinetic_energy": "Ag 59%, Te 33%"}, {"frequency_cm-1": 65, "symmetry": "B1g", "relative_intensity": null, "raman_active": true, "kinetic_energy": "Ba 61%, Te 22%, Ag 16%"}, {"frequency_cm-1": 70, "symmetry": "B1u (∥ c)", "relative_intensity": 0, "raman_active": false, "kinetic_energy": "Y 42%, Se 23%, Ag 16%"}, {"frequency_cm-1": 73, "symmetry": "B2u (∥ b)", "relative_intensity": 0, "raman_active": false, "kinetic_energy": "Ag 45%, Te 43%"}, {"frequency_cm-1": 74, "symmetry": "Ag", "relative_intensity": null, "raman_active": true, "kinetic_energy": "Ba 68%, Te 20%"}, {"frequency_cm-1": 79, "symmetry": "B3u (∥ a)", "relative_intensity": 4, "raman_active": false, "kinetic_energy": "Ba 76%"}, {"frequency_cm-1": 84, "symmetry": "B3g", "relative_intensity": null, "raman_active": true, "kinetic_energy": "Ba 69%, Te 29%"}, {"frequency_cm-1": 88, "symmetry": "B2u (∥ b)", "relative_intensity": 33, "raman_active": false, "kinetic_energy": "Ba 70%, Te 24%"}, {"frequency_cm-1": 90, "symmetry": "B1u (∥ c)", "relative_intensity": 14, "raman_active": false, "kinetic_energy": "Ba 55%, Ag 21%, Te 17%"}, {"frequency_cm-1": 92, "symmetry": "B2g", "relative_intensity": null, "raman_active": true, "kinetic_energy": "Te 100%"}, {"frequency_cm-1": 99, "symmetry": "B1g", "relative_intensity": null, "raman_active": true, "kinetic_energy": "Te 77%, Ba 20%"}, {"frequency_cm-1": 105, "symmetry": "B3g", "relative_intensity": null, "raman_active": true, "kinetic_energy": "Te 64%, Ba 19%"}, {"frequency_cm-1": 116, "symmetry": "Ag", "relative_intensity": null, "raman_active": true, "kinetic_energy": "Te 90%"}, {"frequency_cm-1": 120, "symmetry": "B2u (∥ b)", "relative_intensity": 3, "raman_active": false, "kinetic_energy": "Y 48%, Te 23%, Ag 19%"}, {"frequency_cm-1": 124, "symmetry": "Au", "relative_intensity": null, "raman_active": false, "kinetic_energy": "Y 75%, Te 25%"}, {"frequency_cm-1": 125, "symmetry": "B1u (∥ c)", "relative_intensity": 100, "raman_active": false, "kinetic_energy": "Y 32%, Te 24%, Se 24%"}, {"frequency_cm-1": 127, "symmetry": "B3u (∥ a)", "relative_intensity": 91, "raman_active": false, "kinetic_energy": "Y 69%, Te 28%"}, {"frequency_cm-1": 139, "symmetry": "B2u (∥ b)", "relative_intensity": 4, "raman_active": false, "kinetic_energy": "Se 55%, Te 39%"}, {"frequency_cm-1": 139, "symmetry": "Ag", "relative_intensity": null, "raman_active": true, "kinetic_energy": "Ag 37%, Te 32%, Se 31%", "motion": "stretches Ag–Te and Ag–Se"}, {"frequency_cm-1": 142, "symmetry": "B3g", "relative_intensity": null, "raman_active": true, "kinetic_energy": "Te 52%, Ag 28%, Se 19%", "motion": "stretches Ag–Te"}, {"frequency_cm-1": 143, "symmetry": "B1u (∥ c)", "relative_intensity": 6, "raman_active": false, "kinetic_energy": "Se 38%, Te 26%, Y 22%"}, {"frequency_cm-1": 149, "symmetry": "Ag", "relative_intensity": null, "raman_active": true, "kinetic_energy": "Se 54%, Te 41%"}, {"frequency_cm-1": 153, "symmetry": "B3g", "relative_intensity": null, "raman_active": true, "kinetic_energy": "Se 69%, Te 22%"}, {"frequency_cm-1": 159, "symmetry": "B1g", "relative_intensity": null, "raman_active": true, "kinetic_energy": "Se 80%, Ag 18%", "motion": "stretches Ag–Se"}, {"frequency_cm-1": 161, "symmetry": "B2u (∥ b)", "relative_intensity": 0, "raman_active": false, "kinetic_energy": "Y 58%, Te 17%"}, {"frequency_cm-1": 161, "symmetry": "B3u (∥ a)", "relative_intensity": 29, "raman_active": false, "kinetic_energy": "Se 79%, Ag 18%", "motion": "stretches Ag–Se"}, {"frequency_cm-1": 163, "symmetry": "B1u (∥ c)", "relative_intensity": 4, "raman_active": false, "kinetic_energy": "Y 66%, Te 26%"}, {"frequency_cm-1": 171, "symmetry": "B2u (∥ b)", "relative_intensity": 43, "raman_active": false, "kinetic_energy": "Y 69%, Te 15%"}]}, "ground_state": {"method": "r²SCAN+rVV10", "program": "dft", "energy_above_hull_meV_per_atom": 8, "magnetic_order": "none"}, "notes_on_the_results": {"notes": ["The second strongest line, at 127 cm⁻¹, is 91% as strong as the strongest, so a small error could make them change places.", "The Born charges, as means over directions and each element's atoms, are 0.67 for Ag, 2.92 for Ba, 3.77 for Y, −2.39 for Te and −2.58 for Se. A line's dipole needn't follow from the mean Born charges, since their principal values run from 2.66 to 4.49 for Y and from −3.29 to −2.14 for Se."]}, "run_times": {"this_property": ["r²SCAN+rVV10 finite-difference Γ-point phonons with their ground state (12 atoms, 40 k-points): 58 s on 16 vCPUs (AMD EPYC).", "r²SCAN DFPT permittivity and Born charges with their ground state (12 atoms, 40 k-points, 180-point k-mesh for the density and further k-points of its own for the field's response): 87 s on 16 vCPUs (AMD EPYC).", "Together these used 39 vCPU-minutes."]}}